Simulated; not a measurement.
{"formula": "BaFeRuAs2", "space_group": "I-4m2", "property": "electric field gradients and quadrupole couplings", "method": {"name": "r²SCAN", "program": "dft", "known_error": "In our tests on 74 crystals, none a known magnet or with a U, 83 quadrupole couplings lay typically 10% from the measured ones, but small ones can be far off, and in four salts with nearly degenerate d orbitals Fe's Mössbauer splittings were mostly 1.6 to 3 times too large."}, "notes": ["The gradients are for atoms at rest. Vzz is the tensor's principal value of largest size. A coupling is the size of eQVzz/h, for the isotope's tabulated quadrupole moment Q (Stone, IAEA, INDC(NDS)-0833, 2021).", "The gradients are those of the magnetic state, whose order, uneven filling of the orbitals or slight distortion can give a site a gradient or an asymmetry that the structure's symmetry forbids. Where it makes a site's atoms differ, the largest is given. An NQR line leaves out the hyperfine field of that order, which would split it.", "The remaining notes are on the crystal's structure and ground state.", "r²SCAN puts the magnetic metals Cr, Fe and Co too low in energy beside many of their compounds, so one that has been made can seem unstable, most of all where that element is among its competing phases.", "r²SCAN can give a metal moments that are too large, or that the real one lacks, and can choose the wrong order."], "caution": "Some of these results are doubtful; see the notes after them.", "structure": {"cell": {"a": 4.024, "c": 13.074}, "sites": [["Ba", "2a", 0, 0, 0], ["Fe", "2c", 0, 0.5, 0.25], ["Ru", "2d", 0, 0.5, 0.75], ["As", "4e", 0, 0, 0.3538]], "relaxed_in": "r²SCAN", "starting_structure": "a calculated one from the Materials Project"}, "values": {"sites": {"Ba": {"Vzz_1e21_V_per_m2": -9.13, "asymmetry": 0.02, "isotope": "137Ba", "quadrupole_coupling_size_MHz": 52.1, "highest_NQR_line_MHz": 26.0}, "Fe": {"Vzz_1e21_V_per_m2": 1.38, "asymmetry": 0.07}, "Ru": {"Vzz_1e21_V_per_m2": 1.49, "asymmetry": 0.03, "isotope": "101Ru", "quadrupole_coupling_size_MHz": 16.5, "highest_NQR_line_MHz": 4.96}, "As": {"Vzz_1e21_V_per_m2": 1.39, "asymmetry": 0.95, "Vzz_axis": "at right angles to c", "isotope": "75As", "quadrupole_coupling_size_MHz": 10.5, "highest_NQR_line_MHz": 5.96}}}, "ground_state": {"method": "r²SCAN", "program": "dft", "energy_above_hull_meV_per_atom": 58, "magnetic_order": "antiferromagnetic"}, "notes_on_the_results": {"notes": ["By Löwdin's projections, As's p orbital along the axis of Vzz holds 1.21 electrons, and the two across it 1.28 each on average. These counts move charge from anions to cations, so they compare only between sites with like neighbours, and to about 0.03 electron. So small an imbalance says little about the gradient.", "At Ba, Fe and Ru, a coarser mesh of k-points may change the gradient by up to a quarter, or by 0.04 × 10²¹ V/m² where it is small.", "Where the asymmetry is near 1, Vzz's sign and axis say little."]}, "run_times": {"this_property": ["r²SCAN single point with electric field gradients, 2 runs (10 atoms, spin-polarised): 1.9 min (864 k-points) and 3.6 min (2,000 k-points) on 16 vCPUs.", "r²SCAN single point (10 atoms, 420 k-points, spin-polarised): 93 s on 16 vCPUs (AMD EPYC).", "Together these used 1.9 vCPU-hours."]}}